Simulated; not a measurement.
{"formula": "MgMnB2O5", "space_group": "P-1", "property": "effective masses", "method": {"name": "r²SCAN+U without spin–orbit coupling or phonons, as the bare bands' conductivity masses, averaged over each edge's carriers at 300 K", "program": "The DFT code and BoltzTraP2 26.3.1"}, "notes": ["A carrier's mass is the harmonic mean over directions.", "The distance to the next band is the least at one k-point, among the states within 0.1 eV of the edge.", "The moments are held in their order, which a real crystal may have lost at 300 K. Another order, even of nearly the same energy, can halve or double a heavy mass.", "Values are capped at 50 mₑ. A heavier mass is only rough, and the interpolation's noise can make it far too light.", "These masses can depend strongly on the U, and with the same U two codes differed by a quarter in one of our tests. Real carriers in such a crystal may hop as small polarons, which are left out.", "The remaining notes are on the crystal's structure and ground state.", "In our tests on oxides of divalent Mn or Ni, the gap in r²SCAN with a U was mostly too narrow, by up to 1.8 eV.", "r²SCAN+U can choose the wrong magnetic order, or give one to a crystal that really has none."], "caution": "Some of these results are doubtful; see the notes after them.", "structure": {"cell": {"a": 3.18, "b": 6.181, "c": 9.411, "alpha": 104.24, "beta": 89.98, "gamma": 92.13}, "sites": [["Mg", "2i", 0.2316, 0.3699, 0.0987], ["Mn", "2i", 0.2527, 0.7826, 0.6375], ["B", "2i", 0.3168, 0.3196, 0.6536], ["B", "2i", 0.3256, 0.8793, 0.165], ["O", "2i", 0.2117, 0.0905, 0.174], ["O", "2i", 0.2432, 0.2822, 0.5085], ["O", "2i", 0.2644, 0.52, 0.7512], ["O", "2i", 0.2645, 0.6953, 0.0519], ["O", "2i", 0.4681, 0.1407, 0.7044]], "relaxed_in": "r²SCAN+U (U = 1.7 eV on Mn)", "starting_structure": "a calculated one from the Materials Project"}, "values": {"electron_mass_mₑ": 0.5, "electron_masses_by_direction_mₑ": {"at 18° from the normal to the bc plane": 0.4, "at 12° from [1−11]": 0.55, "at 12° from [011]": 0.59}, "electron_density_of_states_mass_mₑ": 0.5, "effective_density_of_conduction_states_at_300_K_per_cm3": 8.8e+18, "distance_to_the_next_conduction_band_of_its_spin_eV": 0.9, "hole_mass_mₑ": 5.8, "hole_masses_by_direction_mₑ": {"at 3° from a": 2.0, "at 5° from c": 44, "at 3° from the normal to the ac plane": "over 50"}, "hole_density_of_states_mass_mₑ": 12, "effective_density_of_valence_states_at_300_K_per_cm3": 9.8e+20, "distance_to_the_next_valence_band_of_its_spin_eV": 0.01}, "ground_state": {"method": "r²SCAN+U", "program": "dft", "energy_above_hull_meV_per_atom": 0, "magnetic_order": "antiferromagnetic"}, "notes_on_the_results": {"notes": ["Holes: 2.05 mₑ at 3° from a, 43.7 at 5° from c and 150 at 3° from the normal to the ac plane, with a harmonic mean of 5.80. Their density-of-states mass, with all bands and valleys, is 11.5 mₑ. At the edge's own wavevector, the next band of its spin lies 0.09 eV lower. Among the states within 0.1 eV of the edge, that vertical distance falls to about 0.01 eV.", "The magnetic cell is twice as large as the crystal's primitive cell. That folds the bands, so the next band can be the same one, brought from another wavevector."], "on_the_method": {"known_error": "We have no test on magnets or on bands as narrow as its holes', whose masses depend strongly on the functional and the U, and whose real carriers often hop as small polarons."}}, "run_times": {"this_property": ["r²SCAN+U single point with band energies, 6 runs (36 atoms, 108 k-points, spin-polarised): from 23 s (bands at 1 k-point) to 1.9 min (bands at 302 k-points) on 16 vCPUs (AMD EPYC), summing to 7.6 min.", "BoltzTraP2, band interpolation and Boltzmann transport (36 atoms, 10 bands, 601 irreducible k-points): 9 s on 4 vCPUs (Intel Xeon).", "Together these used 2.0 vCPU-hours."]}}